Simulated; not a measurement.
{"formula": "As2SeS2", "space_group": "P2_1/c", "property": "point defect", "of": {"defect": "As vacancy", "site": ["As", "4e", 0.2881, 0.673, 0.9833]}, "method": {"name": "HSE06 supercell at one k-point, with the atoms held where r²SCAN+rVV10 left them after a search in PBEsol, and corrected for its size", "program": "VASP 6.6.1, with our DFT code for the band gap and the permittivities, and pydefect 0.10.1 for the correction", "known_error": "This sort of defect wasn't checked systematically, but donors' levels deeper than 0.1 eV were 0.3 eV from measured ones on average, and anion vacancies' 0.5 eV."}, "notes": ["Charges from +3 to −3 were calculated, in a supercell of 60 atoms whose images lie 9.5 Å apart. There, at one mean-value k-point, away from Γ, VASP relaxed 32 defect structures with PBEsol, and then, with r²SCAN+rVV10, the best at each charge that the defect held. A relaxation stops, often at its first step in the second functional, once it is predicted to gain under 4 meV more in the first or 8 meV in the second, and that gain is counted. One that runs out of steps may have up to 50 meV left. The size correction (after Kumagai and Oba) uses a static permittivity of 7.8 to 15.4 by axis. Of two sites it is on the one that is lowest at a charge of −3, by 0.23 eV in PBEsol. Its other charges were started only there, and on another site its levels may differ.", "Only the nearest neighbours are listed, so longer bonds may be left out.", "The remaining notes are on the crystal's structure and ground state.", "The gap in r²SCAN+rVV10 is typically 20 to 30% too narrow, by our tests."], "caution": "Some of these results are doubtful; see the notes after them.", "structure": {"cell": {"a": 4.483, "b": 9.458, "c": 11.921, "beta": 107.48}, "sites": [["As", "4e", 0.053, 0.1288, 0.2785], ["As", "4e", 0.2881, 0.673, 0.9833], ["Se", "4e", 0.1802, 0.0825, 0.6633], ["S", "4e", 0.0602, 0.7044, 0.5987], ["S", "4e", 0.3688, 0.6313, 0.3831]], "relaxed_in": "r²SCAN+rVV10", "starting_structure": "a calculated one from the Alexandria database"}, "values": {"host_band_gap_eV": 1.79, "stable_charges": [1, -1, -3], "transition_levels": [{"charges": "+1/-1", "above_valence_band_eV": 0.9, "below_conduction_band_eV": 0.89}, {"charges": "-1/-3", "above_valence_band_eV": 1.73, "below_conduction_band_eV": 0.06}]}, "ground_state": {"method": "r²SCAN+rVV10", "program": "our DFT code", "energy_above_hull_meV_per_atom": 20, "magnetic_order": "none"}, "notes_on_the_results": {"notes": ["VASP then ran HSE06 on seven of the defect's structures and on the perfect cell, with the atoms held. Those are the states that were stable in r²SCAN or might become so, and the hybrid hasn't tested any other charge. The valence-band top is the perfect cell's highest level, moved by r²SCAN's step from its k-point to the true top, and the gap of 1.8 eV is HSE06's by our DFT code.", "As the Fermi level rises through the gap, the defect's charge goes from +1 to −1, then −3. (+1/−1) lies 0.90 eV above the valence-band top and 0.89 eV below the conduction-band bottom. It takes more than one electron at once (negative U), and there the charge 0 lies 0.18 eV higher. (−1/−3) lies 1.73 eV above the valence-band top and 0.06 eV below the conduction-band bottom. It takes more than one electron at once (negative U), and there the charge −2 lies 0.28 eV higher.", "Counting from the valence-band top, the study from r²SCAN+rVV10's energies, in the same gap, has (+1/−1) at 0.91 eV; (−1/−3) at 1.54 eV.", "At a charge of −3, its 2 nearest S (at first 2.26 to 2.29 Å away) move about 0.2 Å outwards, and its nearest Se (at first 2.45 Å away) moves about 0.25 Å inwards. At a charge of −1, one S atom nearby moves 1.3 Å, and then has 1 Se at 2.20 Å and 1 As at 2.27 Å, while one other S atom moves 0.7 Å. At a charge of +1, one Se atom nearby moves 2.2 Å, into the empty site, and then has 2 S at 2.19 to 2.27 Å.", "At a charge of −1 or above, the vacancy's holes can bond the anions around it in many ways. So further starting structures brought those anions together, or moved one towards the empty site. The most promising new structures, if any, were also relaxed in r²SCAN+rVV10, and count where it finds them clearly lower. A still lower one isn't ruled out. That near the conduction-band bottom, and at so high a charge, (−1/−3) may not lie in the gap at all, given the error of the correction for the cell's size.", "The remaining notes are on the crystal's structure and ground state.", "The crystal lies 20 meV per atom above another structure of this formula, one from our own calculations in space group P2_1/c too but with its atoms arranged differently."]}, "run_times": {"this_property": ["Our DFT code, r²SCAN single point, 2 runs (20 atoms): 12 s (20 k-points) and 32 s (84 k-points) on 4 vCPUs (Intel Xeon 6975P-C).", "Our DFT code, r²SCAN single point with band energies, 2 runs (20 atoms, 20 k-points): 24 s (bands at 19 k-points) and 32 s (bands at 63 k-points) on 4 vCPUs.", "Our DFT code, r²SCAN single point with band energies (20 atoms, 48 k-points, bands at 4 k-points): 7 s on 16 vCPUs (AMD EPYC).", "Our DFT code, HSE06 single point with band energies (20 atoms, 45 k-points, bands at 2 k-points): 4.6 min on 32 vCPUs (AMD EPYC).", "Our DFT code, r²SCAN DFPT Γ-point phonons, permittivity and Born charges with their ground state (20 atoms, 48 k-points, further k-points of its own for the field's response): 8 s on one H100 GPU.", "pydefect, finite-size charge corrections, 47 runs: 2 to 4 s each on 4 vCPUs, summing to 99 s.", "Its runs, timed or not, include those on the perfect crystal, and the semilocal search for the defect's structures."]}}